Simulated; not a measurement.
{"formula": "MgF2", "space_group": "P4_2/mnm", "property": "relaxed structure and ground state", "method": {"name": "LAK", "program": "VASP 6.6.1", "in_general": "The crystal is relaxed with density functional theory in VASP, a plane-wave PAW code, using LAK, a meta-GGA functional, with spin. DFT starts from a learned potential's guess (PET-MAD or PET-OMat) where that lies near the starting structure, and from the starting structure too where the guess goes far. A few collinear magnetic orders are tried wherever a moment survives, and the relaxation keeps the starting symmetry unless such an order lowers it. All this is at 0 K, for perfectly ordered crystals, without zero-point energy, spin–orbit coupling, a Hubbard U or long-range dispersion forces. VASP gives the energies, forces and stresses, and our own optimiser moves the atoms and the cell, with the stress corrected for the finite cutoff."}, "structure": {"cell": {"a": 4.607, "c": 3.04}, "sites": [["Mg", "2a", 0, 0, 0], ["F", "4f", 0.3028, 0.3028, 0]], "relaxed_in": "LAK", "starting_structure": "a measured one from the Crystallography Open Database", "before_relaxation": {"space_group": "P4_2/mnm", "cell": {"a": 4.625, "c": 3.052}, "sites": [["Mg", "2a", 0, 0, 0], ["F", "4f", 0.303, 0.303, 0]]}}, "values": {"volume_Å3_per_atom": 10.75, "density_g_per_cm3": 3.21, "formation_energy_eV_per_atom": -3.943, "band_gap_eV": 7.97, "least_direct_gap_eV": 7.97, "magnetic_order": "none"}, "measured": ["Measured at an unlisted temperature: a = 4.625 Å and c = 3.052 Å (Baur, Acta Crystallographica, 1956; COD 9007434). The relaxed volume is 1.2% smaller. In the measured cell, the relaxed fractional coordinates put every atom within 0.01 Å of its measured place."], "notes_on_the_results": {"notes": ["Relaxed MgF₂: space group P4_2/mnm, 6 atoms in the primitive cell, 10.75 Å³ per atom, 3.21 g/cm³", "Neighbours: Mg has 6 F (2 at 1.97 and 4 at 1.99 Å) [MgF₆ octahedron, angles 80 to 100°]. F has 3 Mg (1 at 1.97 and 2 at 1.99 Å). The shortest Mg–Mg distance is 3.04 Å.", "Formation energy: −3.943 eV per atom, from hcp Mg (space group P6_3/mmc) and F₂ molecules.", "Magnetism: no moments survive from a start with parallel spins.", "Band gap (LAK): 7.97 eV, direct, at Γ."]}, "run_times": {"this_calculation": ["VASP, LAK single point, 2 runs (6 atoms): 40 s (72 k-points, spin-polarised, light settings) and 46 s (300 k-points) on 4 vCPUs (AMD EPYC).", "The learned potential PET-OMat, finite-difference Hessian to precondition DFT's relaxation (6 atoms): 8 s on 4 vCPUs (Intel Xeon).", "VASP, LAK relaxation (6 atoms, 72 k-points, 3 steps): 70 s on 4 vCPUs (AMD EPYC).", "VASP, LAK single point with band energies (6 atoms, 128 k-points, bands at 111 k-points): 2.1 min on 4 vCPUs (AMD EPYC).", "Together these used 19 vCPU-minutes."]}}